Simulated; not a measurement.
{"material": "amorphous As₃₉S₄₀Se₂₁", "family": "selector and phase-change alloys", "design": {"base": "Se", "second": "As", "second_percent": 39, "third": "S", "third_percent": 40, "fourth": null, "fourth_percent": 0}, "nominal_atomic_percent": {"As": 39.0, "S": 40.0, "Se": 21.0}, "method": "One cell of this glass, which learned potentials quenched from the melt and DFT then relaxed. One cell's values scatter about the glass's. The melts were cooled under a load, which was chosen to bring six trial glasses near their measured densities. So fast a quench leaves more disorder than a real glass has, and the composition may really crystallise or unmix. VASP then calculated the cells in r²SCAN+rVV10 at one k-point, without spin. A cell counts as relaxed if no force is over 0.15 eV/Å. A learned potential proposes how the ions follow a strain or a field, and directions in which it slides are pinned. That can leave one cell's modulus a fifth too high. The moduli are Voigt's averages, an upper bound. Neighbours are counted within 0.4 Å of the sum of their covalent radii but not across four-membered rings, and their means are over the atoms. The mean bond length averages each kind of bond's median. The formation energy is from the elements' crystals and molecules, whose runs had their own cutoff and k-meshes, with no correction. The electrons' responses are plain r²SCAN's. The spectrum is of independent electrons on a finer mesh, with the empty bands raised by HSE06's shift. Tauc's line is fitted where α is 100,000 to 400,000 per cm. The index is at 1550 nm, from that spectrum alone. The index leaves out the defects' absorption, below the Tauc gap or under 0.25 eV in r²SCAN. A nearly gapless cell's index can be a fifth from the others'.", "check_against_measurements": {"summary": "Against measurements on chalcogenide films and glasses, this method's mean error, and its root-mean-square error in a change, were: density 3% low and 4% (32 cases, and 1 with no value); Young's modulus 14% low and 20% (32 cases); index 7% high and 11% (18 cases); dielectric constant κ 4% high and 24% (8 cases, and 2 with no value); Tauc gap 22% low and 29% (27 cases). Over amorphous materials of all sorts, they were 1% high and 2% for 50 bond lengths, and 1% high and 13% for 53 coordination numbers. Between like materials the Tauc gap did no better than predicting no change. There were too few cases to judge dielectric constant κ. No formation energy or thermal conductivity was compared.", "properties": {"density": {"bar": "met", "least_change_taken_as_resolved": "10%"}, "Young's modulus": {"bar": "missed, with an error in a change of 20%, against a bar of 13% and 44% for predicting no change", "least_change_taken_as_resolved": "22%"}, "refractive index": {"bar": "missed, with an error in a change of 11%, against a bar of 3.5% and 22% for predicting no change", "least_change_taken_as_resolved": "13%"}, "mean bond length": {"bar": "missed, with an error in a change of 2.7% among films, against a bar of 2% and 22% for predicting no change", "least_change_taken_as_resolved": "4%"}, "mean coordination number": {"bar": "missed, with an error in a change of 13% (15% among films), against a bar of 10% and 69% for predicting no change", "least_change_taken_as_resolved": "17%"}}, "failed": {"Tauc gap, between like materials": "an error in a change of 29%, against a bar of 9% and 24% for predicting no change"}}, "atoms_in_the_cell": {"As": 38, "S": 39, "Se": 21}, "density_g_per_cm3": 3.572, "youngs_modulus_gpa": 16.213, "mean_coordination": 2.388, "mean_bond_length_angstrom": 2.329, "formation_energy_ev_per_atom": -0.064, "static_dielectric_constant": 8.791, "refractive_index": 2.549, "tauc_gap_ev": 1.89, "bulk_modulus_gpa": 12.729, "shear_modulus_gpa": 6.295, "electronic_dielectric_constant": 6.356, "hse06_gap_between_levels_at_gamma_ev": 2.197, "failures": [], "structure_from_the_learned_potential": {"cubic_cell_side_angstrom": 13.922, "positions_angstrom": {"As": [[7.357, 6.717, 8.486], [3.194, 9.002, 5.677], [5.625, 5.905, 12.414], [5.708, 8.948, 10.53], [3.935, 2.317, 6.232], [7.978, 4.495, 3.207], [12.953, 1.49, 5.163], [5.375, 0.412, 13.593], [2.782, 10.98, 12.13], [10.998, 2.933, 2.15], [8.11, 10.044, 3.098], [11.231, 5.819, 7.345], [13.68, 4.191, 8.456], [8.543, 6.782, 5.386], [10.024, 13.725, 6.604], [9.734, 8.125, 13.841], [13.487, 11.686, 8.916], [12.158, 13.633, 0.561], [2.935, 13.026, 5.732], [2.223, 1.628, 3.283], [2.82, 9.035, 1.115], [13.571, 2.796, 13.087], [3.355, 6.342, 3.565], [4.717, 11.031, 7.895], [7.085, 2.955, 11.964], [2.284, 5.048, 12.723], [0.334, 10.597, 5.591], [9.059, 0.683, 13.711], [4.211, 12.088, 1.435], [11.601, 10.621, 0.843], [7.132, 11.415, 8.517], [4.333, 3.566, 9.905], [5.368, 3.088, 1.923], [11.543, 9.023, 3.792], [0.8, 13.751, 11.437], [0.686, 6.86, 10.364], [11.545, 8.706, 9.108], [6.94, 0.55, 6.729]], "S": [[9.133, 2.575, 3.395], [11.066, 0.379, 12.629], [13.421, 12.351, 6.763], [4.837, 8.857, 7.228], [3.955, 5.897, 0.068], [6.325, 8.067, 12.519], [13.483, 5.982, 7.056], [2.916, 0.664, 7.412], [12.648, 9.003, 5.764], [7.021, 4.439, 1.123], [9.725, 10.157, 4.684], [3.447, 9.35, 10.727], [13.387, 13.833, 9.571], [2.778, 6.753, 5.692], [6.4, 1.055, 1.604], [4.985, 11.996, 5.857], [8.01, 0.873, 11.712], [8.135, 12.849, 5.693], [5.129, 7.791, 3.693], [6.616, 13.584, 8.808], [2.349, 11.046, 2.12], [1.06, 6.94, 12.584], [8.311, 12.438, 0.089], [8.767, 8.133, 2.047], [2.167, 3.115, 5.037], [3.268, 0.031, 0.482], [13.011, 5.221, 10.397], [3.889, 0.258, 4.025], [6.102, 3.475, 4.052], [6.59, 3.187, 9.734], [0.019, 1.103, 0.585], [10.697, 6.104, 5.158], [8.892, 1.704, 7.096], [12.689, 10.723, 2.828], [4.689, 11.02, 13.378], [13.199, 11.773, 13.648], [1.591, 9.654, 7.211], [4.961, 2.489, 12.741], [1.791, 7.745, 2.641]], "Se": [[1.105, 4.056, 0.648], [6.752, 11.066, 10.895], [12.095, 8.337, 0.281], [8.628, 8.357, 7.262], [3.756, 4.266, 7.698], [11.11, 11.06, 9.243], [9.657, 8.3, 10.625], [11.48, 3.43, 7.809], [10.842, 5.338, 1.895], [11.092, 0.157, 4.448], [4.301, 5.971, 10.38], [0.434, 0.067, 3.809], [9.814, 5.73, 13.686], [1.231, 2.179, 11.293], [9.013, 12.158, 2.201], [2.929, 12.905, 10.623], [9.055, 6.093, 10.159], [5.185, 8.686, 1.689], [12.731, 3.465, 3.746], [7.799, 4.998, 6.854], [13.34, 8.865, 10.704]]}}, "structure_relaxed_by_dft": {"cubic_cell_side_angstrom": 13.882, "positions_angstrom": {"As": [[7.34, 6.701, 8.555], [3.113, 8.923, 5.738], [5.569, 5.885, 12.37], [5.633, 8.927, 10.494], [3.861, 2.298, 6.195], [7.952, 4.564, 3.234], [12.965, 1.487, 5.13], [5.398, 0.449, 13.577], [2.744, 10.984, 12.096], [10.939, 2.916, 2.202], [8.137, 10.032, 3.091], [11.198, 5.714, 7.299], [13.64, 4.089, 8.383], [8.502, 6.862, 5.408], [9.999, 13.873, 6.631], [9.852, 8.084, 13.827], [13.432, 11.697, 8.889], [12.109, 13.56, 0.489], [2.966, 12.973, 5.629], [2.191, 1.632, 3.22], [2.803, 9.045, 1.154], [13.524, 2.778, 13.037], [3.317, 6.33, 3.567], [4.749, 11.007, 7.805], [7.122, 2.9, 11.894], [2.247, 5.036, 12.674], [0.352, 10.528, 5.619], [9.083, 0.613, 13.613], [4.195, 12.083, 1.433], [11.667, 10.502, 0.869], [7.13, 11.417, 8.516], [4.341, 3.532, 9.86], [5.388, 3.109, 1.94], [11.533, 9.013, 3.801], [0.83, 13.714, 11.387], [0.636, 6.794, 10.272], [11.489, 8.7, 9.079], [6.843, 0.519, 6.653]], "S": [[9.086, 2.624, 3.481], [11.061, 0.338, 12.49], [13.357, 12.302, 6.711], [4.837, 8.811, 7.187], [3.883, 5.901, 0.075], [6.327, 8.022, 12.466], [13.444, 5.829, 6.925], [2.822, 0.625, 7.33], [12.664, 8.893, 5.746], [7.025, 4.463, 1.136], [9.721, 10.137, 4.713], [3.377, 9.288, 10.739], [13.375, 13.853, 9.525], [2.718, 6.676, 5.709], [6.431, 1.074, 1.622], [5.064, 11.973, 5.771], [7.975, 0.792, 11.637], [8.164, 12.782, 5.777], [5.067, 7.787, 3.729], [6.494, 13.567, 8.779], [2.374, 11.045, 2.227], [0.987, 6.889, 12.498], [8.358, 12.326, 0.049], [8.733, 8.111, 1.995], [2.1, 3.119, 4.992], [3.265, 0.069, 0.46], [12.886, 5.2, 10.283], [3.91, 0.307, 3.948], [6.07, 3.535, 4.078], [6.594, 3.208, 9.679], [13.866, 1.094, 0.601], [10.641, 6.131, 5.133], [8.716, 1.803, 7.03], [12.704, 10.715, 2.891], [4.636, 10.975, 13.353], [13.2, 11.712, 13.602], [1.553, 9.595, 7.294], [4.975, 2.516, 12.711], [1.751, 7.784, 2.672]], "Se": [[1.08, 4.049, 0.649], [6.586, 11.087, 10.878], [12.219, 8.227, 0.411], [8.59, 8.371, 7.339], [3.757, 4.253, 7.66], [11.084, 11.074, 9.247], [9.622, 8.312, 10.634], [11.44, 3.292, 7.75], [10.788, 5.316, 1.885], [11.028, 0.244, 4.434], [4.23, 5.957, 10.358], [0.46, 0.009, 3.772], [9.887, 5.68, 13.566], [1.282, 2.179, 11.284], [9.058, 12.105, 2.177], [2.936, 12.851, 10.534], [9.06, 6.096, 10.221], [5.183, 8.566, 1.693], [12.736, 3.477, 3.746], [7.775, 5.054, 6.84], [13.31, 8.853, 10.639]]}}, "run_times": ["melt and quench on a learned NEP in LAMMPS, and an anneal on PET-MAD-S 1.6, 6 runs (98 to 102 atoms): 779 to 1,226 s each on 4 vCPUs (AMD EPYC, Intel Xeon).", "r²SCAN+rVV10 relaxation in VASP, 6 runs (98 to 102 atoms): 413 to 1,302 s each on 16 vCPUs (AMD EPYC, Intel Xeon).", "r²SCAN response to a field in VASP, 4 runs (98 to 102 atoms): 949 to 1,928 s each on 16 vCPUs (AMD EPYC, Intel Xeon).", "r²SCAN+rVV10 force constants in VASP, 4 runs (98 to 102 atoms): 506 to 708 s each on 16 vCPUs (AMD EPYC, Intel Xeon).", "r²SCAN+rVV10 elastic constants in VASP, 6 runs (98 to 102 atoms): 616 to 1,120 s each on 16 vCPUs (AMD EPYC, Intel Xeon).", "HSE06 levels in VASP, 4 runs (98 to 102 atoms): 138 to 269 s each on 16 vCPUs (AMD EPYC).", "r²SCAN optical spectrum in VASP, 4 runs (98 to 102 atoms): 492 to 813 s each on 16 vCPUs (AMD EPYC)."]}